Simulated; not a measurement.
{"material": "amorphous Ge₂₁Se₄₇S₂₀Te₁₂", "nominal_atomic_percent": {"Ge": 21.0, "S": 20.0, "Se": 47.0, "Te": 12.0}, "how_its_cells_were_made": "A learned potential (a NEP) cooled 6 melts of about 100 atoms (starting temperature 1200 K) at 0.7 K/ps, under 0.3 GPa, and another, PET-MAD, annealed them. VASP, in r²SCAN+rVV10 without spin, then relaxed each glass's atoms and volume at 0 K. The melts were cooled under a load, which was chosen to bring six trial glasses near their measured densities. So fast a quench leaves more disorder than a real glass has, and the composition may really crystallise or unmix.", "cell": "Number 5 of 6. One cell's values scatter about the glass's.", "atoms_in_the_cell": {"Ge": 21, "S": 20, "Se": 47, "Te": 12}, "structure": {"method": "A learned potential's quench, last relaxed in r²SCAN+rVV10 by our DFT code.", "cubic_cell_side_angstrom": 14.637, "positions_angstrom": {"Ge": [[6.78, 14.47, 12.03], [12.56, 10.48, 0.16], [6.32, 5.48, 1.24], [9.15, 1.4, 2.66], [5.45, 12.8, 4.07], [7.87, 2.27, 10.05], [2.35, 3.04, 7.24], [7.25, 9.89, 4.04], [0.03, 13.27, 0.45], [12.47, 0.46, 3.35], [8.78, 4.77, 2.54], [11.87, 3.66, 2.05], [13.02, 13.21, 6.42], [12.67, 14.34, 9.73], [1.25, 5.19, 11.69], [1.24, 14.37, 8.31], [3.47, 5.3, 3.46], [13.97, 7.39, 13.55], [1.05, 5.97, 8.81], [7.34, 8.32, 7.21], [7.7, 5.7, 8.89]], "S": [[1.71, 14.22, 13.94], [10.42, 2.24, 1.03], [7.4, 12.02, 4.73], [0.12, 0.35, 10.14], [3.94, 3.03, 5.61], [6.08, 1.87, 11.37], [0.98, 4.78, 6.93], [13.94, 13.89, 4.48], [3.05, 10.7, 10.17], [8.01, 4.27, 0.48], [14.14, 5.34, 10.32], [1.21, 1.2, 6.63], [1.42, 6.65, 13.4], [2.37, 13.27, 2.79], [13.52, 8.77, 11.83], [8.55, 3.08, 4.01], [10.35, 14.43, 3.7], [1.11, 11.93, 1.89], [7.32, 6.38, 3.03], [13.74, 11.94, 13.53]], "Se": [[3.65, 2.91, 9.2], [0.35, 12.35, 7.43], [10.9, 5.74, 2.59], [9.51, 9.3, 3.64], [5.75, 0.5, 3.64], [3.99, 9.27, 11.56], [3.6, 10.05, 8.12], [5.9, 8.46, 5.35], [3.96, 12.92, 5.92], [4.54, 0.95, 8.17], [11.35, 8.4, 11.97], [12.58, 7.91, 6.03], [11.83, 1.01, 11.56], [7.19, 13.29, 10.04], [12.54, 12.01, 10.17], [4.56, 11.53, 2.25], [14.54, 5.96, 2.92], [8.37, 10.38, 7.55], [2.99, 5.78, 10.17], [7.17, 0.36, 1.74], [1.41, 2.95, 12.38], [12.34, 5.64, 13.45], [13.91, 8.68, 0.92], [8.6, 0.43, 13.48], [0.8, 8.26, 8.3], [4.54, 5.15, 5.59], [5.97, 7.35, 8.9], [3.35, 13.96, 9.33], [6.4, 9.96, 1.85], [6.52, 11.44, 13.54], [13.34, 0.49, 1.1], [5.24, 11.55, 7.38], [4.84, 3.83, 2.12], [13.1, 8.41, 8.27], [7.22, 3.52, 8.14], [9.05, 6.65, 7.16], [3.17, 7.53, 2.71], [12.64, 2.71, 4.08], [11.45, 11.53, 5.91], [10.45, 9.76, 13.92], [5.2, 6.78, 14.26], [10.21, 11.67, 10.47], [11.91, 11.8, 2.01], [8.38, 5.71, 11.15], [11.93, 0.36, 7.56], [5.08, 13.25, 13.12], [8.75, 0.21, 9.21]], "Te": [[5.15, 4.6, 12.94], [10.71, 13.83, 12.96], [13.58, 3.81, 0.09], [13.19, 10.01, 4.77], [9.91, 9.38, 9.41], [6.45, 9.91, 11.49], [2.91, 0.62, 1.1], [1.16, 7.65, 4.34], [9.46, 11.12, 1.79], [1.28, 3.88, 3.51], [9.81, 3.57, 11.21], [2.98, 3.51, 14.4]]}}, "density": {"method": "The volume that VASP's r²SCAN+rVV10 gave after the learned potential's quench.", "known_error": "It was about 4% under the measured density in 32 chalcogenide glasses and films.", "g_per_cm3": 3.92}, "thermal_conductivity": {"method": "Calculated by the harmonic theory of Allen and Feldman, in r²SCAN+rVV10 without spin, by our plane-wave PAW DFT code. That relaxed the cell's atoms again at its volume, to 0.003 eV/Å, and found its force constants by perturbation theory, at 300 eV and Γ. They were interpolated to 4×4×4 wavevectors, with the long-ranged forces of the Born charges. A mode's diffusivity sums its couplings to the others by the heat flux, and we gave that sum's delta function a Gaussian's standard deviation of 0.43 meV, which is four spacings of the lower half of the modes. The modes have Bose–Einstein statistics, and the structure is frozen at every temperature. Anharmonicity, the long free paths of sound waves, any electrons' heat and a film's interfaces are left out.", "known_error": "It usually reads low, and it failed its check on changes. For about 35 chalcogenide glasses and films at room temperature, it gave a median of about 0.75 of the measured value, and 0.6 to 1.15 for eight in ten. Most bulk selenides read about 0.7, as did Ge₂Sb₂Te₅, the best-measured film, while one laboratory's films and two Te-rich glasses mostly read high. It followed the changes among bulk Ge–Ga–Se glasses, but among like tellurides it did worse than assuming none. Other temperatures are unchecked, and many such glasses soften or crystallise below 600 K.", "at_300_k_w_per_m_k": 0.129, "along_x_y_and_z_at_300_k_w_per_m_k": [0.129, 0.136, 0.122], "by_temperature_w_per_m_k": {"100 K": 0.116, "150 K": 0.123, "200 K": 0.126, "250 K": 0.128, "300 K": 0.129, "400 K": 0.13, "500 K": 0.13, "600 K": 0.131}}, "dielectric_response": {"method": "Perturbation theory in r²SCAN+rVV10 by our DFT code, on one shifted k-point, with the ions' part from the harmonic modes at Γ. One soft mode can dominate that part in a cell.", "known_error": "These weren't checked against measurements, and defect levels in a quenched cell's gap can inflate them. In 99 chalcogenide cells the electronic constant was a median 6% above that of a method in VASP, and the static one 9%.", "electronic_dielectric_constant": 6.4, "static_dielectric_constant": 9.68, "mean_born_charges_e": {"Ge": 2.48, "S": -1.35, "Se": -0.73, "Te": 0.78}}, "run_times": ["r²SCAN+rVV10 relaxation, perturbation theory with a field and Allen–Feldman sums in our DFT code (100 atoms): 1,006 s on 16 vCPUs (AMD EPYC)."]}